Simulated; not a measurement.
{"formula": "Na3ScRh2O6", "space_group": "C2/m", "property": "band gap", "method": {"name": "HSE06, without phonons or spin–orbit coupling, but for the values that name the coupling", "program": "dft", "known_error": "In our tests on 13 compounds of Ru, Rh or Os without moments, to which it gave under 2.3 eV, HSE06's gap was always wider than the measured one, by 0.35 eV on average."}, "notes": ["If this gap lies between the filled and the empty d levels of Rh, excitations within that shell can absorb light far below it.", "HSE06's band edges were sought on its k-mesh, at points where the ground state's bands lie at or near their edges, and where its own levels pointed to a narrower gap. So a place that symmetry doesn't fix is usually taken from those bands, and is only rough.", "Coordinates of k are in the reciprocal axes of the conventional cell."], "structure": {"cell": {"a": 5.335, "b": 9.24, "c": 5.618, "beta": 108.37}, "sites": [["Na", "2a", 0, 0, 0], ["Na", "4g", 0, 0.3293, 0], ["Sc", "2d", 0, 0.5, 0.5], ["Rh", "4h", 0, 0.1666, 0.5], ["O", "4i", 0.2306, 0, 0.7093], ["O", "8j", 0.2384, 0.3305, 0.7078]], "relaxed_in": "r²SCAN", "starting_structure": "a calculated one from the Alexandria database"}, "values": {"band_gap_eV": 3.51, "gap_type": "indirect", "valence_top_at": "zone-boundary point k = (0, 1, 0.5)", "conduction_bottom_at": "near k = (0.74, 0, −0.31)", "least_direct_gap_eV": 3.56, "least_direct_gap_at": "near k = (0.21, 1, 0.32)", "band_gap_with_spin_orbit_eV": 3.51}, "ground_state": {"method": "r²SCAN", "program": "dft", "energy_above_hull_meV_per_atom": 7, "band_gap_eV": 1.93, "magnetic_order": "none"}, "notes_on_the_results": {"notes": ["Spin–orbit coupling doesn't change the gap in r²SCAN on this structure, and so is taken not to change HSE06's."]}, "run_times": {"this_property": ["HSE06 single point with band energies (12 atoms, 80 k-points, bands at 8 k-points): 9 s on 16 vCPUs (AMD EPYC).", "r²SCAN+SOC single point with band energies (12 atoms, 80 k-points, with a search for the band edges over many further k-points): 15 s on 16 vCPUs (Intel Xeon).", "Together these used 6.4 vCPU-minutes.", "Of these, the runs added for a study of the band edges with spin–orbit coupling (methods run: r²SCAN+SOC) used 4.0 vCPU-minutes.", "A calculation may also rest on runs that weren't added for it."]}}